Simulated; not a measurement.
{"material": "amorphous Y₀.₉Si₀.₁O₁.₅₅ on GaN", "family": "amorphous insulators on GaN and silicon carbide", "design": {"channel": "GaN", "host": "Y", "guest": "Si", "share": 0.1, "nitrogen": 0}, "what": "one periodic stack of amorphous Y₀.₉Si₀.₁O₁.₅₅ and GaN(0001), with two interfaces", "formula": "Ga120Y36H18N120O71Si4", "method": "Quenched from the melt with the learned potential PET-MAD, and partly relaxed in r²SCAN with the channel's inner planes held. The barriers use this stack's line-up, HSE06 edges for the channel, and dielectric-dependent PBE0 edges for the vibrating glass. The channel is two mirrored halves, whose backs are capped with hydrogen and face each other across a gap.", "check_against_measurements": {"summary": "Barriers for holes were compared with 18 photoemission values from three groups, mostly of simple oxides on GaN. A change of insulator within one group's values was 0.63 eV off, against 1.03 eV for predicting no change, but among the metal oxides alone it was hardly better than predicting no change. Barriers for electrons failed the same check (1.6 eV off, no better than no change), and oxynitrides, the interface's own dipole and the other properties are unchecked.", "properties": {"barrier for holes": {"bar": "missed, with an error in a change of 0.63 eV, where 0.5 was allowed and predicting no change gives 1.03", "least_change_taken_as_resolved": "0.65 eV"}}, "failed": {"barrier for electrons": "an error in a change of 1.63 eV, against a bar of 0.50 and 1.60 for predicting no change"}}, "known_limit": "Against 12 measured cases on GaN and SiC, ten of this method's conduction edges were within about 0.8 eV, as often high as low. MgO's was about 3 eV too low, and that of an oxide of Al and Ti 1.5 eV too high. So a change in the barrier for electrons between insulators was no better than predicting none.", "caveats": ["By our own rule, a cell is partly crystallised if its cations' strongest Bragg peak is over half a perfect crystal's. Glassy ones have 0.15 to 0.4 of it, and some lie between.", "The hybrid's gaps of these glasses can miss those of real films by about 2 eV either way. Silica's is 9.9 eV against a measured 8.9 (Afanas'ev and Stesmans, 2000), and MgO's barriers on GaN are 2.3 eV for holes and 0.1 for electrons, against a measured 1.2 and 2.8 (Supardan and colleagues, 2019)."], "quench_ps": 13.8, "partly_crystallised": false, "strongest_bragg_peak_of_the_cations": 0.369, "barriers_ev": {"electrons": 2.141, "holes": 0.73}, "r2scan_gap_at_one_k_point_ev": 2.096, "largest_force_left_ev_angstrom": 0.752, "structure_from_learned_potential": {"lattice_angstrom": [[9.567, 5.524, 0.0], [-9.567, 5.524, 0.0], [0.0, 0.0, 46.874]], "sites_fractional": [["Ga", 0.9995, 0.4935, 0.5898], ["Ga", 0.1541, 0.8284, 0.5961], ["Ga", 0.9896, 0.9966, 0.5997], ["Ga", 0.171, 0.3246, 0.5997], ["Ga", 0.3307, 0.6696, 0.5976], ["Ga", 0.3369, 0.1516, 0.6002], ["Ga", 0.493, 0.4899, 0.6009], ["Ga", 0.6609, 0.8173, 0.5952], ["Ga", 0.5088, 0.9963, 0.5993], ["Ga", 0.6664, 0.3295, 0.6022], ["Ga", 0.8304, 0.6618, 0.6001], ["Ga", 0.8283, 0.1604, 0.6021], ["N", 0.1616, 0.664, 0.583], ["N", 0.3343, 0.9873, 0.5849], ["N", 0.1678, 0.1566, 0.5862], ["N", 0.3303, 0.4983, 0.5861], ["N", 0.4987, 0.8288, 0.5836], ["N", 0.4986, 0.3255, 0.5866], ["N", 0.6617, 0.6487, 0.5839], ["N", 0.8251, 0.9964, 0.5847], ["N", 0.6685, 0.1669, 0.586], ["N", 0.8321, 0.495, 0.5854], ["N", 0.9888, 0.8306, 0.5841], ["N", 0.0004, 0.3246, 0.5865], ["Ga", 0.1681, 0.6684, 0.5415], ["Ga", 0.3345, 0.9992, 0.5434], ["Ga", 0.1672, 0.1643, 0.5441], ["Ga", 0.3339, 0.4999, 0.5439], ["Ga", 0.5, 0.8337, 0.5426], ["Ga", 0.5, 0.3326, 0.5444], ["Ga", 0.6658, 0.6634, 0.5429], ["Ga", 0.8326, 0.0, 0.5434], ["Ga", 0.6672, 0.1671, 0.5441], ["Ga", 0.8303, 0.4996, 0.5429], ["Ga", 0.9975, 0.8332, 0.543], ["Ga", 0.9998, 0.329, 0.5429], ["N", 0.0, 0.5, 0.5295], ["N", 0.1667, 0.8333, 0.5295], ["N", 0.0, 0.0, 0.5295], ["N", 0.1667, 0.3333, 0.5295], ["N", 0.3333, 0.6667, 0.5295], ["N", 0.3333, 0.1667, 0.5295], ["N", 0.5, 0.5, 0.5295], ["N", 0.6667, 0.8333, 0.5295], ["N", 0.5, 0.0, 0.5295], ["N", 0.6667, 0.3333, 0.5295], ["N", 0.8333, 0.6667, 0.5295], ["N", 0.8333, 0.1667, 0.5295], ["Ga", 0.0, 0.5, 0.4878], ["Ga", 0.1667, 0.8333, 0.4878], ["Ga", 0.0, 0.0, 0.4878], ["Ga", 0.1667, 0.3333, 0.4878], ["Ga", 0.3333, 0.6667, 0.4878], ["Ga", 0.3333, 0.1667, 0.4878], ["Ga", 0.5, 0.5, 0.4878], ["Ga", 0.6667, 0.8333, 0.4878], ["Ga", 0.5, 0.0, 0.4878], ["Ga", 0.6667, 0.3333, 0.4878], ["Ga", 0.8333, 0.6667, 0.4878], ["Ga", 0.8333, 0.1667, 0.4878], ["N", 0.1667, 0.6667, 0.4741], ["N", 0.3333, 1.0, 0.4741], ["N", 0.1667, 0.1667, 0.4741], ["N", 0.3333, 0.5, 0.4741], ["N", 0.5, 0.8333, 0.4741], ["N", 0.5, 0.3333, 0.4741], ["N", 0.6667, 0.6667, 0.4741], ["N", 0.8333, 1.0, 0.4741], ["N", 0.6667, 0.1667, 0.4741], ["N", 0.8333, 0.5, 0.4741], ["N", 0.0, 0.8333, 0.4741], ["N", 1.0, 0.3333, 0.4741], ["Ga", 0.1667, 0.6667, 0.4324], ["Ga", 0.3333, 1.0, 0.4324], ["Ga", 0.1667, 0.1667, 0.4324], ["Ga", 0.3333, 0.5, 0.4324], ["Ga", 0.5, 0.8333, 0.4324], ["Ga", 0.5, 0.3333, 0.4324], ["Ga", 0.6667, 0.6667, 0.4324], ["Ga", 0.8333, 1.0, 0.4324], ["Ga", 0.6667, 0.1667, 0.4324], ["Ga", 0.8333, 0.5, 0.4324], ["Ga", 0.0, 0.8333, 0.4324], ["Ga", 1.0, 0.3333, 0.4324], ["N", 0.0, 0.5, 0.4187], ["N", 0.1667, 0.8333, 0.4187], ["N", 0.0, 0.0, 0.4187], ["N", 0.1667, 0.3333, 0.4187], ["N", 0.3333, 0.6667, 0.4187], ["N", 0.3333, 0.1667, 0.4187], ["N", 0.5, 0.5, 0.4187], ["N", 0.6667, 0.8333, 0.4187], ["N", 0.5, 0.0, 0.4187], ["N", 0.6667, 0.3333, 0.4187], ["N", 0.8333, 0.6667, 0.4187], ["N", 0.8333, 0.1667, 0.4187], ["Ga", 0.0, 0.5, 0.3769], ["Ga", 0.1667, 0.8333, 0.3769], ["Ga", 0.0, 0.0, 0.3769], ["Ga", 0.1667, 0.3333, 0.3769], ["Ga", 0.3333, 0.6667, 0.3769], ["Ga", 0.3333, 0.1667, 0.3769], ["Ga", 0.5, 0.5, 0.3769], ["Ga", 0.6667, 0.8333, 0.3769], ["Ga", 0.5, 0.0, 0.3769], ["Ga", 0.6667, 0.3333, 0.3769], ["Ga", 0.8333, 0.6667, 0.3769], ["Ga", 0.8333, 0.1667, 0.3769], ["N", 0.1667, 0.6667, 0.3633], ["N", 0.3333, 1.0, 0.3633], ["N", 0.1667, 0.1667, 0.3633], ["N", 0.3333, 0.5, 0.3633], ["N", 0.5, 0.8333, 0.3633], ["N", 0.5, 0.3333, 0.3633], ["N", 0.6667, 0.6667, 0.3633], ["N", 0.8333, 1.0, 0.3633], ["N", 0.6667, 0.1667, 0.3633], ["N", 0.8333, 0.5, 0.3633], ["N", 0.0, 0.8333, 0.3633], ["N", 1.0, 0.3333, 0.3633], ["H", 0.3333, 1.0, 0.3415], ["H", 0.1667, 0.1667, 0.3415], ["H", 0.3333, 0.5, 0.3415], ["H", 0.5, 0.8333, 0.3415], ["H", 0.6667, 0.6667, 0.3415], ["H", 0.6667, 0.1667, 0.3415], ["H", 0.8333, 0.5, 0.3415], ["H", 0.0, 0.8333, 0.3415], ["H", 1.0, 0.3333, 0.3415], ["Ga", 0.0043, 0.5036, 0.9991], ["Ga", 0.1749, 0.8461, 0.9967], ["Ga", 0.0021, 0.0041, 0.0069], ["Ga", 0.1688, 0.3388, 0.9976], ["Ga", 0.333, 0.6736, 0.9953], ["Ga", 0.3376, 0.1733, 0.9974], ["Ga", 0.5046, 0.5098, 0.9995], ["Ga", 0.6662, 0.837, 0.0028], ["Ga", 0.5001, 0.0071, 0.9989], ["Ga", 0.6685, 0.3368, 0.0069], ["Ga", 0.8346, 0.6719, 0.0002], ["Ga", 0.8383, 0.1761, 0.0008], ["N", 0.1681, 0.6754, 0.0124], ["N", 0.336, 0.0089, 0.0134], ["N", 0.1703, 0.1722, 0.013], ["N", 0.3357, 0.5064, 0.0118], ["N", 0.4989, 0.8385, 0.013], ["N", 0.5025, 0.3413, 0.0133], ["N", 0.6688, 0.6711, 0.0151], ["N", 0.835, 0.0052, 0.0145], ["N", 0.6689, 0.1705, 0.0149], ["N", 0.8363, 0.5054, 0.0134], ["N", 0.0035, 0.8367, 0.0132], ["N", 0.0057, 0.3392, 0.0142], ["Ga", 0.168, 0.6685, 0.054], ["Ga", 0.3332, 0.0007, 0.0547], ["Ga", 0.1694, 0.1698, 0.0555], ["Ga", 0.3334, 0.5019, 0.054], ["Ga", 0.4978, 0.8331, 0.0547], ["Ga", 0.4985, 0.3342, 0.0557], ["Ga", 0.6665, 0.6664, 0.056], ["Ga", 0.8324, 0.0005, 0.0565], ["Ga", 0.6663, 0.1651, 0.0563], ["Ga", 0.8359, 0.502, 0.0559], ["Ga", 0.0016, 0.8323, 0.0556], ["Ga", 0.0017, 0.3347, 0.0553], ["N", 0.0, 0.5, 0.0691], ["N", 0.1667, 0.8333, 0.0691], ["N", 0.0, 0.0, 0.0691], ["N", 0.1667, 0.3333, 0.0691], ["N", 0.3333, 0.6667, 0.0691], ["N", 0.3333, 0.1667, 0.0691], ["N", 0.5, 0.5, 0.0691], ["N", 0.6667, 0.8333, 0.0691], ["N", 0.5, 0.0, 0.0691], ["N", 0.6667, 0.3333, 0.0691], ["N", 0.8333, 0.6667, 0.0691], ["N", 0.8333, 0.1667, 0.0691], ["Ga", 0.0, 0.5, 0.1108], ["Ga", 0.1667, 0.8333, 0.1108], ["Ga", 0.0, 0.0, 0.1108], ["Ga", 0.1667, 0.3333, 0.1108], ["Ga", 0.3333, 0.6667, 0.1108], ["Ga", 0.3333, 0.1667, 0.1108], ["Ga", 0.5, 0.5, 0.1108], ["Ga", 0.6667, 0.8333, 0.1108], ["Ga", 0.5, 0.0, 0.1108], ["Ga", 0.6667, 0.3333, 0.1108], ["Ga", 0.8333, 0.6667, 0.1108], ["Ga", 0.8333, 0.1667, 0.1108], ["N", 0.1667, 0.6667, 0.1245], ["N", 0.3333, 1.0, 0.1245], ["N", 0.1667, 0.1667, 0.1245], ["N", 0.3333, 0.5, 0.1245], ["N", 0.5, 0.8333, 0.1245], ["N", 0.5, 0.3333, 0.1245], ["N", 0.6667, 0.6667, 0.1245], ["N", 0.8333, 1.0, 0.1245], ["N", 0.6667, 0.1667, 0.1245], ["N", 0.8333, 0.5, 0.1245], ["N", 0.0, 0.8333, 0.1245], ["N", 1.0, 0.3333, 0.1245], ["Ga", 0.1667, 0.6667, 0.1662], ["Ga", 0.3333, 1.0, 0.1662], ["Ga", 0.1667, 0.1667, 0.1662], ["Ga", 0.3333, 0.5, 0.1662], ["Ga", 0.5, 0.8333, 0.1662], ["Ga", 0.5, 0.3333, 0.1662], ["Ga", 0.6667, 0.6667, 0.1662], ["Ga", 0.8333, 1.0, 0.1662], ["Ga", 0.6667, 0.1667, 0.1662], ["Ga", 0.8333, 0.5, 0.1662], ["Ga", 0.0, 0.8333, 0.1662], ["Ga", 1.0, 0.3333, 0.1662], ["N", 0.0, 0.5, 0.1799], ["N", 0.1667, 0.8333, 0.1799], ["N", 0.0, 0.0, 0.1799], ["N", 0.1667, 0.3333, 0.1799], ["N", 0.3333, 0.6667, 0.1799], ["N", 0.3333, 0.1667, 0.1799], ["N", 0.5, 0.5, 0.1799], ["N", 0.6667, 0.8333, 0.1799], ["N", 0.5, 0.0, 0.1799], ["N", 0.6667, 0.3333, 0.1799], ["N", 0.8333, 0.6667, 0.1799], ["N", 0.8333, 0.1667, 0.1799], ["Ga", 0.0, 0.5, 0.2216], ["Ga", 0.1667, 0.8333, 0.2216], ["Ga", 0.0, 0.0, 0.2216], ["Ga", 0.1667, 0.3333, 0.2216], ["Ga", 0.3333, 0.6667, 0.2216], ["Ga", 0.3333, 0.1667, 0.2216], ["Ga", 0.5, 0.5, 0.2216], ["Ga", 0.6667, 0.8333, 0.2216], ["Ga", 0.5, 0.0, 0.2216], ["Ga", 0.6667, 0.3333, 0.2216], ["Ga", 0.8333, 0.6667, 0.2216], ["Ga", 0.8333, 0.1667, 0.2216], ["N", 0.1667, 0.6667, 0.2353], ["N", 0.3333, 1.0, 0.2353], ["N", 0.1667, 0.1667, 0.2353], ["N", 0.3333, 0.5, 0.2353], ["N", 0.5, 0.8333, 0.2353], ["N", 0.5, 0.3333, 0.2353], ["N", 0.6667, 0.6667, 0.2353], ["N", 0.8333, 1.0, 0.2353], ["N", 0.6667, 0.1667, 0.2353], ["N", 0.8333, 0.5, 0.2353], ["N", 0.0, 0.8333, 0.2353], ["N", 1.0, 0.3333, 0.2353], ["H", 0.3333, 1.0, 0.257], ["H", 0.1667, 0.1667, 0.257], ["H", 0.3333, 0.5, 0.257], ["H", 0.5, 0.8333, 0.257], ["H", 0.6667, 0.6667, 0.257], ["H", 0.6667, 0.1667, 0.257], ["H", 0.8333, 0.5, 0.257], ["H", 0.0, 0.8333, 0.257], ["H", 1.0, 0.3333, 0.257], ["O", 0.0614, 0.4263, 0.6724], ["O", 0.8363, 0.1763, 0.9628], ["Y", 0.1333, 0.4322, 0.7236], ["Y", 0.3441, 0.3387, 0.8635], ["Y", 0.7051, 0.9349, 0.6597], ["O", 0.9881, 0.2069, 0.7174], ["Y", 0.0949, 0.9245, 0.8621], ["O", 0.1707, 0.3307, 0.9587], ["Y", 0.0019, 0.184, 0.8174], ["Si", 0.6813, 0.6924, 0.95], ["Y", 0.0126, 0.2053, 0.6683], ["Y", 0.3189, 0.8877, 0.6537], ["O", 0.1981, 0.369, 0.831], ["O", 0.9971, 0.6903, 0.6889], ["O", 0.4952, 0.5148, 0.8927], ["O", 0.3736, 0.9473, 0.6975], ["O", 0.7683, 0.7421, 0.8], ["Y", 0.0961, 0.7209, 0.728], ["O", 0.3283, 0.2065, 0.7543], ["O", 0.7832, 0.3521, 0.6975], ["O", 0.5153, 0.0368, 0.9609], ["O", 0.5365, 0.5458, 0.9592], ["O", 0.5656, 0.0129, 0.8401], ["O", 0.9365, 0.279, 0.7806], ["Y", 0.6571, 0.5097, 0.8072], ["O", 0.1971, 0.1234, 0.8453], ["O", 0.2784, 0.3779, 0.6971], ["O", 0.1581, 0.9246, 0.7468], ["O", 0.7945, 0.824, 0.6865], ["O", 0.1256, 0.8327, 0.6345], ["O", 0.7015, 0.7319, 0.9165], ["O", 0.9988, 0.4946, 0.9607], ["O", 0.6456, 0.5342, 0.7073], ["O", 0.5127, 0.2832, 0.8183], ["Si", 0.6195, 0.6717, 0.886], ["O", 0.2596, 0.6923, 0.8451], ["O", 0.2363, 0.6437, 0.7071], ["Si", 0.9616, 0.4392, 0.7807], ["O", 0.8334, 0.6499, 0.6395], ["O", 0.8261, 0.1593, 0.6421], ["O", 0.8149, 0.6856, 0.9618], ["O", 0.1248, 0.0759, 0.6868], ["O", 0.1125, 0.5594, 0.7939], ["O", 0.5688, 0.7677, 0.7474], ["Y", 0.613, 0.1632, 0.8022], ["O", 0.5365, 0.9913, 0.6393], ["Y", 0.1421, 0.6769, 0.9365], ["Y", 0.1039, 0.0982, 0.7351], ["O", 0.2, 0.3662, 0.8937], ["O", 0.1131, 0.8635, 0.8188], ["Y", 0.6086, 0.182, 0.6753], ["O", 0.8507, 0.1329, 0.9086], ["O", 0.3578, 0.2188, 0.9014], ["O", 0.3603, 0.2076, 0.9595], ["O", 0.4552, 0.7556, 0.8002], ["O", 0.5009, 0.6903, 0.6819], ["O", 0.9797, 0.484, 0.746], ["Y", 0.3273, 0.2426, 0.6677], ["O", 0.8172, 0.432, 0.7914], ["O", 0.3654, 0.116, 0.6383], ["Y", 0.7607, 0.1097, 0.8679], ["O", 0.4599, 0.4584, 0.6406], ["Y", 0.7423, 0.7363, 0.7314], ["Y", 0.4531, 0.805, 0.7113], ["O", 0.6587, 0.9905, 0.7805], ["Y", 0.747, 0.435, 0.7381], ["Y", 0.9902, 0.8627, 0.6652], ["Y", 0.9052, 0.4932, 0.6647], ["Y", 0.1152, 0.4696, 0.8637], ["Y", 0.435, 0.4061, 0.732], ["O", 0.9489, 0.0008, 0.6381], ["O", 0.895, 0.6809, 0.7486], ["Y", 0.3684, 0.0563, 0.9281], ["O", 0.3923, 0.8481, 0.7553], ["O", 0.731, 0.6923, 0.8613], ["Y", 0.2957, 0.5323, 0.6625], ["O", 0.4657, 0.2371, 0.7012], ["O", 0.9166, 0.2926, 0.8467], ["Y", 0.3199, 0.5219, 0.7995], ["O", 0.2999, 0.6923, 0.6353], ["O", 0.4896, 0.5383, 0.8247], ["O", 0.0566, 0.5143, 0.9038], ["O", 0.3161, 0.6819, 0.957], ["Y", 0.6435, 0.6138, 0.6643], ["O", 0.545, 0.027, 0.9033], ["O", 0.6375, 0.2, 0.7522], ["Y", 0.2947, 0.14, 0.8017], ["Y", 0.2573, 0.7914, 0.8055], ["Y", 0.6731, 0.0091, 0.9375], ["Y", 0.0058, 0.3249, 0.9313], ["Y", 0.7895, 0.109, 0.7409], ["O", 0.1853, 0.3117, 0.6388], ["Y", 0.3509, 0.3686, 0.9305], ["O", 0.8844, 0.9515, 0.7467], ["O", 0.8466, 0.0031, 0.8414], ["O", 0.6339, 0.7652, 0.6322], ["Y", 0.6592, 0.8009, 0.8298], ["O", 0.2834, 0.4483, 0.756], ["O", 0.083, 0.0913, 0.7865], ["Si", 0.5236, 0.8446, 0.7713], ["O", 0.6026, 0.4875, 0.7632], ["O", 0.5615, 0.7788, 0.8759], ["O", 0.1862, 0.8757, 0.9579], ["O", 0.3935, 0.0221, 0.7915], ["Y", 0.97, 0.8578, 0.7817], ["O", 0.2323, 0.8915, 0.8909], ["O", 0.6615, 0.0208, 0.7006], ["Y", 0.4044, 0.0674, 0.7393], ["O", 0.6742, 0.828, 0.9632], ["O", 0.698, 0.3438, 0.6409], ["Y", 0.4187, 0.871, 0.8719]]}, "structure_after_r2scan": {"lattice_angstrom": [[9.567, 5.524, 0.0], [-9.567, 5.524, 0.0], [0.0, 0.0, 46.874]], "sites_fractional": [["Ga", 0.0004, 0.4956, 0.5903], ["Ga", 0.1559, 0.8295, 0.5973], ["Ga", 0.995, 0.0026, 0.5989], ["Ga", 0.1734, 0.3294, 0.6003], ["Ga", 0.3329, 0.6742, 0.5984], ["Ga", 0.335, 0.1548, 0.6007], ["Ga", 0.4951, 0.4933, 0.6017], ["Ga", 0.6641, 0.822, 0.5957], ["Ga", 0.5072, 0.9995, 0.6], ["Ga", 0.6704, 0.3346, 0.6017], ["Ga", 0.8317, 0.6662, 0.6006], ["Ga", 0.828, 0.1607, 0.6026], ["N", 0.1631, 0.6658, 0.5834], ["N", 0.3341, 0.9903, 0.5853], ["N", 0.1709, 0.1634, 0.5857], ["N", 0.333, 0.5028, 0.5864], ["N", 0.5011, 0.8333, 0.5842], ["N", 0.4996, 0.3281, 0.5871], ["N", 0.6627, 0.6524, 0.5843], ["N", 0.8276, 0.9991, 0.5846], ["N", 0.6691, 0.1688, 0.5862], ["N", 0.8345, 0.5003, 0.5851], ["N", 0.9921, 0.8337, 0.5845], ["N", 0.0004, 0.326, 0.5869], ["Ga", 0.1683, 0.6687, 0.542], ["Ga", 0.3345, 0.9995, 0.5438], ["Ga", 0.1679, 0.1657, 0.544], ["Ga", 0.3343, 0.5007, 0.5443], ["Ga", 0.5002, 0.8343, 0.5431], ["Ga", 0.4999, 0.3328, 0.5448], ["Ga", 0.6659, 0.6636, 0.5433], ["Ga", 0.8327, 0.0003, 0.5435], ["Ga", 0.6671, 0.167, 0.5444], ["Ga", 0.8308, 0.5004, 0.543], ["Ga", 0.998, 0.8335, 0.5434], ["Ga", 0.9998, 0.329, 0.5433], ["N", 0.0, 0.5, 0.5295], ["N", 0.1667, 0.8333, 0.5295], ["N", 0.0, 0.0, 0.5295], ["N", 0.1667, 0.3333, 0.5295], ["N", 0.3333, 0.6667, 0.5295], ["N", 0.3333, 0.1667, 0.5295], ["N", 0.5, 0.5, 0.5295], ["N", 0.6667, 0.8333, 0.5295], ["N", 0.5, 0.0, 0.5295], ["N", 0.6667, 0.3333, 0.5295], ["N", 0.8333, 0.6667, 0.5295], ["N", 0.8333, 0.1667, 0.5295], ["Ga", 0.0, 0.5, 0.4878], ["Ga", 0.1667, 0.8333, 0.4878], ["Ga", 0.0, 0.0, 0.4878], ["Ga", 0.1667, 0.3333, 0.4878], ["Ga", 0.3333, 0.6667, 0.4878], ["Ga", 0.3333, 0.1667, 0.4878], ["Ga", 0.5, 0.5, 0.4878], ["Ga", 0.6667, 0.8333, 0.4878], ["Ga", 0.5, 0.0, 0.4878], ["Ga", 0.6667, 0.3333, 0.4878], ["Ga", 0.8333, 0.6667, 0.4878], ["Ga", 0.8333, 0.1667, 0.4878], ["N", 0.1667, 0.6667, 0.4741], ["N", 0.3333, 1.0, 0.4741], ["N", 0.1667, 0.1667, 0.4741], ["N", 0.3333, 0.5, 0.4741], ["N", 0.5, 0.8333, 0.4741], ["N", 0.5, 0.3333, 0.4741], ["N", 0.6667, 0.6667, 0.4741], ["N", 0.8333, 1.0, 0.4741], ["N", 0.6667, 0.1667, 0.4741], ["N", 0.8333, 0.5, 0.4741], ["N", 0.0, 0.8333, 0.4741], ["N", 1.0, 0.3333, 0.4741], ["Ga", 0.1667, 0.6667, 0.4324], ["Ga", 0.3333, 1.0, 0.4324], ["Ga", 0.1667, 0.1667, 0.4324], ["Ga", 0.3333, 0.5, 0.4324], ["Ga", 0.5, 0.8333, 0.4324], ["Ga", 0.5, 0.3333, 0.4324], ["Ga", 0.6667, 0.6667, 0.4324], ["Ga", 0.8333, 1.0, 0.4324], ["Ga", 0.6667, 0.1667, 0.4324], ["Ga", 0.8333, 0.5, 0.4324], ["Ga", 0.0, 0.8333, 0.4324], ["Ga", 1.0, 0.3333, 0.4324], ["N", 0.0, 0.5, 0.4187], ["N", 0.1667, 0.8333, 0.4187], ["N", 0.0, 0.0, 0.4187], ["N", 0.1667, 0.3333, 0.4187], ["N", 0.3333, 0.6667, 0.4187], ["N", 0.3333, 0.1667, 0.4187], ["N", 0.5, 0.5, 0.4187], ["N", 0.6667, 0.8333, 0.4187], ["N", 0.5, 0.0, 0.4187], ["N", 0.6667, 0.3333, 0.4187], ["N", 0.8333, 0.6667, 0.4187], ["N", 0.8333, 0.1667, 0.4187], ["Ga", 0.0, 0.5, 0.3769], ["Ga", 0.1667, 0.8333, 0.3769], ["Ga", 0.0, 0.0, 0.3769], ["Ga", 0.1667, 0.3333, 0.3769], ["Ga", 0.3333, 0.6667, 0.3769], ["Ga", 0.3333, 0.1667, 0.3769], ["Ga", 0.5, 0.5, 0.3769], ["Ga", 0.6667, 0.8333, 0.3769], ["Ga", 0.5, 0.0, 0.3769], ["Ga", 0.6667, 0.3333, 0.3769], ["Ga", 0.8333, 0.6667, 0.3769], ["Ga", 0.8333, 0.1667, 0.3769], ["N", 0.1667, 0.6667, 0.3633], ["N", 0.3333, 1.0, 0.3633], ["N", 0.1667, 0.1667, 0.3633], ["N", 0.3333, 0.5, 0.3633], ["N", 0.5, 0.8333, 0.3633], ["N", 0.5, 0.3333, 0.3633], ["N", 0.6667, 0.6667, 0.3633], ["N", 0.8333, 1.0, 0.3633], ["N", 0.6667, 0.1667, 0.3633], ["N", 0.8333, 0.5, 0.3633], ["N", 0.0, 0.8333, 0.3633], ["N", 1.0, 0.3333, 0.3633], ["H", 0.3333, 1.0, 0.3415], ["H", 0.1667, 0.1667, 0.3415], ["H", 0.3333, 0.5, 0.3415], ["H", 0.5, 0.8333, 0.3415], ["H", 0.6667, 0.6667, 0.3415], ["H", 0.6667, 0.1667, 0.3415], ["H", 0.8333, 0.5, 0.3415], ["H", 0.0, 0.8333, 0.3415], ["H", 1.0, 0.3333, 0.3415], ["Ga", 0.0034, 0.4997, 0.9983], ["Ga", 0.1734, 0.8406, 0.9976], ["Ga", 0.0022, 0.0023, 0.0065], ["Ga", 0.1679, 0.3357, 0.9977], ["Ga", 0.3315, 0.6707, 0.9946], ["Ga", 0.3381, 0.1691, 0.9979], ["Ga", 0.5026, 0.5057, 0.9991], ["Ga", 0.6664, 0.8322, 0.0005], ["Ga", 0.5024, 0.0038, 0.9991], ["Ga", 0.6686, 0.3353, 0.0065], ["Ga", 0.8339, 0.6686, 0.0004], ["Ga", 0.8395, 0.1726, 0.9997], ["N", 0.1673, 0.6708, 0.0125], ["N", 0.3372, 0.005, 0.0135], ["N", 0.171, 0.1694, 0.0131], ["N", 0.3351, 0.5043, 0.0116], ["N", 0.5004, 0.8345, 0.0123], ["N", 0.502, 0.3385, 0.0134], ["N", 0.6676, 0.6681, 0.0146], ["N", 0.8333, 0.0002, 0.0139], ["N", 0.671, 0.1697, 0.0143], ["N", 0.8367, 0.5031, 0.0135], ["N", 0.0028, 0.8346, 0.0133], ["N", 0.0047, 0.336, 0.0139], ["Ga", 0.1677, 0.6675, 0.0539], ["Ga", 0.3336, 0.0003, 0.0547], ["Ga", 0.1692, 0.1694, 0.0554], ["Ga", 0.3332, 0.5018, 0.0538], ["Ga", 0.4984, 0.8322, 0.0542], ["Ga", 0.4986, 0.3342, 0.0556], ["Ga", 0.6662, 0.6666, 0.0556], ["Ga", 0.8317, 0.9998, 0.0559], ["Ga", 0.6668, 0.1652, 0.056], ["Ga", 0.836, 0.5017, 0.0557], ["Ga", 0.0013, 0.8322, 0.0556], ["Ga", 0.0014, 0.3344, 0.055], ["N", 0.0, 0.5, 0.0691], ["N", 0.1667, 0.8333, 0.0691], ["N", 0.0, 0.0, 0.0691], ["N", 0.1667, 0.3333, 0.0691], ["N", 0.3333, 0.6667, 0.0691], ["N", 0.3333, 0.1667, 0.0691], ["N", 0.5, 0.5, 0.0691], ["N", 0.6667, 0.8333, 0.0691], ["N", 0.5, 0.0, 0.0691], ["N", 0.6667, 0.3333, 0.0691], ["N", 0.8333, 0.6667, 0.0691], ["N", 0.8333, 0.1667, 0.0691], ["Ga", 0.0, 0.5, 0.1108], ["Ga", 0.1667, 0.8333, 0.1108], ["Ga", 0.0, 0.0, 0.1108], ["Ga", 0.1667, 0.3333, 0.1108], ["Ga", 0.3333, 0.6667, 0.1108], ["Ga", 0.3333, 0.1667, 0.1108], ["Ga", 0.5, 0.5, 0.1108], ["Ga", 0.6667, 0.8333, 0.1108], ["Ga", 0.5, 0.0, 0.1108], ["Ga", 0.6667, 0.3333, 0.1108], ["Ga", 0.8333, 0.6667, 0.1108], ["Ga", 0.8333, 0.1667, 0.1108], ["N", 0.1667, 0.6667, 0.1245], ["N", 0.3333, 1.0, 0.1245], ["N", 0.1667, 0.1667, 0.1245], ["N", 0.3333, 0.5, 0.1245], ["N", 0.5, 0.8333, 0.1245], ["N", 0.5, 0.3333, 0.1245], ["N", 0.6667, 0.6667, 0.1245], ["N", 0.8333, 1.0, 0.1245], ["N", 0.6667, 0.1667, 0.1245], ["N", 0.8333, 0.5, 0.1245], ["N", 0.0, 0.8333, 0.1245], ["N", 1.0, 0.3333, 0.1245], ["Ga", 0.1667, 0.6667, 0.1662], ["Ga", 0.3333, 1.0, 0.1662], ["Ga", 0.1667, 0.1667, 0.1662], ["Ga", 0.3333, 0.5, 0.1662], ["Ga", 0.5, 0.8333, 0.1662], ["Ga", 0.5, 0.3333, 0.1662], ["Ga", 0.6667, 0.6667, 0.1662], ["Ga", 0.8333, 1.0, 0.1662], ["Ga", 0.6667, 0.1667, 0.1662], ["Ga", 0.8333, 0.5, 0.1662], ["Ga", 0.0, 0.8333, 0.1662], ["Ga", 1.0, 0.3333, 0.1662], ["N", 0.0, 0.5, 0.1799], ["N", 0.1667, 0.8333, 0.1799], ["N", 0.0, 0.0, 0.1799], ["N", 0.1667, 0.3333, 0.1799], ["N", 0.3333, 0.6667, 0.1799], ["N", 0.3333, 0.1667, 0.1799], ["N", 0.5, 0.5, 0.1799], ["N", 0.6667, 0.8333, 0.1799], ["N", 0.5, 0.0, 0.1799], ["N", 0.6667, 0.3333, 0.1799], ["N", 0.8333, 0.6667, 0.1799], ["N", 0.8333, 0.1667, 0.1799], ["Ga", 0.0, 0.5, 0.2216], ["Ga", 0.1667, 0.8333, 0.2216], ["Ga", 0.0, 0.0, 0.2216], ["Ga", 0.1667, 0.3333, 0.2216], ["Ga", 0.3333, 0.6667, 0.2216], ["Ga", 0.3333, 0.1667, 0.2216], ["Ga", 0.5, 0.5, 0.2216], ["Ga", 0.6667, 0.8333, 0.2216], ["Ga", 0.5, 0.0, 0.2216], ["Ga", 0.6667, 0.3333, 0.2216], ["Ga", 0.8333, 0.6667, 0.2216], ["Ga", 0.8333, 0.1667, 0.2216], ["N", 0.1667, 0.6667, 0.2353], ["N", 0.3333, 1.0, 0.2353], ["N", 0.1667, 0.1667, 0.2353], ["N", 0.3333, 0.5, 0.2353], ["N", 0.5, 0.8333, 0.2353], ["N", 0.5, 0.3333, 0.2353], ["N", 0.6667, 0.6667, 0.2353], ["N", 0.8333, 1.0, 0.2353], ["N", 0.6667, 0.1667, 0.2353], ["N", 0.8333, 0.5, 0.2353], ["N", 0.0, 0.8333, 0.2353], ["N", 1.0, 0.3333, 0.2353], ["H", 0.3333, 1.0, 0.257], ["H", 0.1667, 0.1667, 0.257], ["H", 0.3333, 0.5, 0.257], ["H", 0.5, 0.8333, 0.257], ["H", 0.6667, 0.6667, 0.257], ["H", 0.6667, 0.1667, 0.257], ["H", 0.8333, 0.5, 0.257], ["H", 0.0, 0.8333, 0.257], ["H", 1.0, 0.3333, 0.257], ["O", 0.0592, 0.4313, 0.6714], ["O", 0.8446, 0.1618, 0.9618], ["Y", 0.1215, 0.4359, 0.7232], ["Y", 0.3041, 0.3406, 0.8628], ["Y", 0.6855, 0.9347, 0.6619], ["O", 0.9815, 0.2112, 0.7161], ["Y", 0.1642, 0.9711, 0.8685], ["O", 0.1675, 0.3211, 0.9593], ["Y", 0.971, 0.1772, 0.8153], ["Si", 0.6767, 0.6727, 0.9488], ["Y", 0.0143, 0.2087, 0.6673], ["Y", 0.3175, 0.8978, 0.6569], ["O", 0.1469, 0.3588, 0.8348], ["O", 0.9927, 0.7066, 0.691], ["O", 0.4759, 0.4721, 0.8941], ["O", 0.327, 0.918, 0.7038], ["O", 0.7813, 0.7577, 0.8045], ["Y", 0.1086, 0.7439, 0.7283], ["O", 0.3333, 0.2298, 0.7519], ["O", 0.7939, 0.3802, 0.6978], ["O", 0.522, 0.0283, 0.961], ["O", 0.5303, 0.5312, 0.959], ["O", 0.5163, 0.9565, 0.8413], ["O", 0.9246, 0.2855, 0.7788], ["Y", 0.6551, 0.5144, 0.8116], ["O", 0.2304, 0.1446, 0.843], ["O", 0.2849, 0.3928, 0.6992], ["O", 0.1608, 0.9416, 0.7495], ["O", 0.802, 0.8448, 0.6867], ["O", 0.1247, 0.8228, 0.6358], ["O", 0.6977, 0.6881, 0.9146], ["O", 0.9944, 0.4871, 0.9599], ["O", 0.6409, 0.5519, 0.7103], ["O", 0.5524, 0.2921, 0.8207], ["Si", 0.5996, 0.6272, 0.8859], ["O", 0.2635, 0.6668, 0.8436], ["O", 0.2345, 0.6423, 0.7056], ["Si", 0.9589, 0.4511, 0.7807], ["O", 0.8341, 0.6603, 0.6401], ["O", 0.82, 0.1536, 0.6427], ["O", 0.8112, 0.6713, 0.962], ["O", 0.1291, 0.0869, 0.6884], ["O", 0.0954, 0.5559, 0.7994], ["O", 0.5738, 0.7672, 0.7471], ["Y", 0.6437, 0.192, 0.7984], ["O", 0.5305, 0.0005, 0.6402], ["Y", 0.1347, 0.6713, 0.9348], ["Y", 0.1066, 0.1108, 0.7367], ["O", 0.1789, 0.3451, 0.8989], ["O", 0.134, 0.8662, 0.8251], ["Y", 0.6324, 0.2056, 0.6746], ["O", 0.831, 0.1526, 0.9051], ["O", 0.2891, 0.1439, 0.9014], ["O", 0.3635, 0.1932, 0.9598], ["O", 0.4782, 0.7401, 0.8017], ["O", 0.5048, 0.715, 0.6816], ["O", 0.9905, 0.5072, 0.7472], ["Y", 0.3341, 0.2545, 0.6698], ["O", 0.8127, 0.4428, 0.7898], ["O", 0.3477, 0.1162, 0.6389], ["Y", 0.7158, 0.1163, 0.8667], ["O", 0.4693, 0.4692, 0.6415], ["Y", 0.7651, 0.7636, 0.7316], ["Y", 0.4432, 0.8057, 0.7144], ["O", 0.6606, 0.9908, 0.7815], ["Y", 0.7502, 0.4552, 0.7393], ["Y", 0.9959, 0.8785, 0.6651], ["Y", 0.9178, 0.5182, 0.6648], ["Y", 0.063, 0.4744, 0.8571], ["Y", 0.4362, 0.4457, 0.7369], ["O", 0.9735, 0.021, 0.6369], ["O", 0.9032, 0.7005, 0.7509], ["Y", 0.3611, 0.0278, 0.9306], ["O", 0.3922, 0.8384, 0.7614], ["O", 0.6843, 0.6358, 0.8572], ["Y", 0.2949, 0.5429, 0.6639], ["O", 0.4733, 0.2248, 0.6983], ["O", 0.8566, 0.2878, 0.8397], ["Y", 0.2903, 0.5237, 0.8035], ["O", 0.3059, 0.7045, 0.6359], ["O", 0.4257, 0.454, 0.8218], ["O", 0.0502, 0.5121, 0.901], ["O", 0.311, 0.6805, 0.9565], ["Y", 0.6473, 0.6275, 0.6658], ["O", 0.5343, 0.0089, 0.9029], ["O", 0.6454, 0.2124, 0.7512], ["Y", 0.3342, 0.1982, 0.801], ["Y", 0.2985, 0.8344, 0.8089], ["Y", 0.6775, 0.0074, 0.9357], ["Y", 0.0067, 0.3235, 0.9288], ["Y", 0.7861, 0.1121, 0.7403], ["O", 0.1926, 0.3252, 0.6393], ["Y", 0.3281, 0.332, 0.9301], ["O", 0.8884, 0.9721, 0.7495], ["O", 0.8201, 0.0162, 0.844], ["O", 0.6475, 0.778, 0.6329], ["Y", 0.6634, 0.8101, 0.8331], ["O", 0.2696, 0.4676, 0.7585], ["O", 0.0919, 0.1052, 0.7899], ["Si", 0.5327, 0.8366, 0.7733], ["O", 0.5979, 0.4816, 0.767], ["O", 0.5477, 0.7404, 0.8788], ["O", 0.1817, 0.8655, 0.959], ["O", 0.4068, 0.0546, 0.7899], ["Y", 0.9901, 0.8702, 0.7866], ["O", 0.2333, 0.8516, 0.8974], ["O", 0.6413, 0.0243, 0.7023], ["Y", 0.4068, 0.0836, 0.7391], ["O", 0.6738, 0.8147, 0.9603], ["O", 0.7151, 0.3585, 0.6398], ["Y", 0.4012, 0.8191, 0.8763]]}, "definitions": "The barrier for holes is the channel's valence edge less the insulator's, and that for electrons is the insulator's conduction edge less the channel's. By our own rule, the glass's valence edge passes over one filled level for every 20 anions, which in oxides usually puts it 0.2 to 0.7 eV under the highest, and with nitrogen can put it further. Its conduction edge passes over up to as many empty levels that are spread over fewer than ten atoms.", "run_times": ["r²SCAN and HSE06 on the channel's crystal (4 atoms): 11 s on 16 vCPUs (Intel Xeon).", "melt, quench and vibrations of the glass with PET-MAD, 6 runs (102 atoms): 940 to 2,115 s each on 4 vCPUs (AMD EPYC, Intel Xeon).", "r²SCAN relaxation of the glass in the DFT code, 6 runs (102 atoms): 167 to 469 s each on 16 vCPUs (AMD EPYC, Intel Xeon).", "levels of the glass in the DFT code, once with HSE06 and twice with dielectric-dependent PBE0, 6 runs (102 atoms): 212 to 444 s each on 16 vCPUs (AMD EPYC, Intel Xeon).", "melt and quench of the insulator on the channel with PET-MAD, 10 runs (279 atoms): 1,203 to 3,308 s each on 16 vCPUs (AMD EPYC).", "r²SCAN relaxation of the stack in the DFT code, 10 runs (369 atoms): 279 to 573 s each on 16 vCPUs (AMD EPYC, Intel Xeon)."]}